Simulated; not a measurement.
{"formula": "Pd2AgS", "space_group": "P2_1/c", "property": "relaxed structure and formation energy", "method": {"name": "r²SCAN", "program": "dft", "known_error": "On compounds other than oxides and halides in our tests, it missed measured formation enthalpies by 0.06 eV per atom and volumes by 1.6% on average. Its competing phases and elements may have used any of our builds. Put on one zero, their energies agreed within 0.13 meV per atom in nine of ten, but about one magnetic run in fifty ended in another state."}, "notes": ["A learned potential took the relaxation's first steps, and DFT finished it. No distortion of lower symmetry was looked for, except any that an order of spins or orbitals brings, so the crystal may be unstable against one.", "The hull is built from a list of measured and predicted phases of these elements, in the same method. Most of those were relaxed by a learned potential and then loosely by DFT, which in a few left the potential's cell as it was.", "In our tests the cohesive energies of 22 transition metals missed by 0.4 eV per atom on average, and a compound carries its elements' errors in proportion.", "The states at the Fermi level are averaged over about 0.1 eV.", "A label such as Pd1 counts that element's sites, in the structure's order.", "The formation energy is relative to fcc Pd (ferromagnetic in r²SCAN, unlike the real metal; the moments lower that metal by about 10 meV per Pd atom), fcc Ag and orthorhombic S₈.", "Our list of phases has no other structure of this formula, so none was compared."], "structure": {"cell": {"a": 8.974, "b": 4.926, "c": 6.007, "beta": 98.01}, "sites": [["Pd", "4e", 0.1353, 0.247, 0.4234], ["Pd", "4e", 0.3217, 0.7509, 0.4636], ["Ag", "4e", 0.4123, 0.2309, 0.7313], ["S", "4e", 0.1297, 0.6101, 0.6746]], "relaxed_in": "r²SCAN", "before_relaxation": {"source": "a calculated one from the Alexandria database", "space_group": "P2_1/c", "cell": {"a": 9.085, "b": 4.973, "c": 6.004, "beta": 98.06}, "sites": [["Pd", "4e", 0.1355, 0.2444, 0.4232], ["Pd", "4e", 0.3192, 0.75, 0.4618], ["Ag", "4e", 0.4128, 0.2322, 0.7314], ["S", "4e", 0.1276, 0.6115, 0.6716]]}}, "values": {"formation_energy_eV_per_atom": -0.195, "energy_above_hull_meV_per_atom": 82, "cohesive_energy_eV_per_atom": 3.7, "band_gap_eV": 0.0, "states_at_fermi_level_per_eV_per_atom": 0.52, "unenhanced_sommerfeld_coefficient_mJ_per_K2_per_mol_of_atoms": 1.22, "density_g_per_cm3": 8.91, "volume_Å3_per_atom": 16.44, "magnetic_order": "none", "dimensions_of_bonding": 3, "is_polar": false, "nearest_neighbours_Å": {"Pd–S": 2.3, "Pd–Ag": 2.8}, "neighbours": {"Pd1": "3 S (1 at 2.30, 1 at 2.34 and 1 at 2.47 Å), 2 Ag at 2.88 Å and 4 Pd (1 at 2.95, 1 at 2.98 and 2 at 3.00 Å)", "Pd2": "2 S at 2.37 and 2.38 Å (88° apart), 6 Ag at 2.80 to 3.07 Å and 4 Pd (1 at 2.95, 1 at 2.98 and 2 at 3.00 Å)", "Ag": "8 Pd at 2.80 to 3.07 Å, 4 Ag (2 at 2.92 and 2 at 3.01 Å) and 1 S at 3.13 Å", "S": "5 Pd at 2.30 to 2.47 Å and 1 Ag at 3.13 Å"}, "lowest_mixture_of_other_formulas": [{"formula": "Pd3AgS", "space_group": "Pa-3", "share_of_atoms": 0.5, "formation_energy_eV_per_atom": -0.244, "structure_is_by_analogy": true}, {"formula": "PdS", "space_group": "P4_2/m", "share_of_atoms": 0.3, "formation_energy_eV_per_atom": -0.467, "structure_is_from": "the Materials Project"}, {"formula": "PdAg3", "space_group": "P4/mmm", "share_of_atoms": 0.2, "formation_energy_eV_per_atom": -0.075, "structure_is_by_analogy": true}], "energy_above_that_mixture_meV_per_atom": 82}, "notes_on_the_results": {"notes": ["Through its 3 S, Pd1 shares an edge with 1 Pd, and corners with 10 Pd (Pd–S–Pd 78 to 132°). Through its 2 S, Pd2 shares corners with 8 Pd (Pd–S–Pd 78 to 132°). That count leaves out Ag.", "No lower state came from starting with parallel spins."]}, "run_times": {"relaxation_and_ground_state": ["The learned potential PET-MAD, first guess at the structure, which DFT may not use (16 atoms): 16 s on 4 vCPUs (AMD EPYC).", "r²SCAN single point, 2 runs (16 atoms): 41 s (36 k-points, spin-polarised) and 43 s (120 k-points, light settings) on 4 vCPUs (Intel Xeon).", "r²SCAN single point, 3 runs (16 atoms): from 11 s to 22 s (both of those: 120 k-points, spin-polarised, light settings) on 16 vCPUs, summing to 46 s.", "r²SCAN relaxation (16 atoms, 150 k-points, 6 steps): 30 s on 16 vCPUs (Intel Xeon).", "r²SCAN single point with band energies (16 atoms, 168 k-points, bands at 248 k-points): 27 s on 16 vCPUs (Intel Xeon).", "Together these used 34 vCPU-minutes."]}}